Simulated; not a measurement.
{"formula": "YPt4CuGa2", "space_group": "R-3m", "property": "plasma frequency and Fermi velocity", "method": {"name": "r²SCAN", "program": "The DFT code and BoltzTraP2 26.3.1", "known_error": "In our tests on 28 metals, its plasma frequencies missed the measured ones by 13% in the median and were mostly too high, most of all in the magnets Fe and FeSn, at 1.7 and 2.6 times the measured."}, "notes": ["BoltzTraP2 interpolated the bands from 169 irreducible k-points. The sums over the Fermi surface are at 300 K, without spin–orbit coupling. The plasma frequency is Drude's, unscreened. All electrons are taken to have one mean free path λ, which isn't calculated. Correlations that make electrons heavier are left out."], "values": {"plasma_frequency_eV": 4.88, "rms_fermi_velocity_1e5_m_per_s": 6.85, "resistivity_times_mean_free_path_1e-16_ohm_m2": 15.2, "lowest_plasma_frequency_eV": 3.19, "highest_plasma_frequency_eV": 5.53, "resistivity_times_mean_free_path_along_best_axis_1e-16_ohm_m2": 11.8, "resistivity_times_mean_free_path_along_worst_axis_1e-16_ohm_m2": 36.1}, "structure": {"cell": {"a": 4.243, "c": 25.555}, "sites": [["Y", "3a", 0, 0, 0], ["Pt", "6c", 0, 0, 0.1329], ["Pt", "6c", 0, 0, 0.4021], ["Cu", "3b", 0, 0, 0.5], ["Ga", "6c", 0, 0, 0.2408]], "relaxed_in": "r²SCAN", "starting_structure": "a calculated one from the Alexandria database"}, "ground_state": {"method": "r²SCAN", "program": "dft", "energy_above_hull_meV_per_atom": 84, "magnetic_order": "none"}, "notes_on_the_results": {"notes": ["The plasma frequency is 5.53 eV in the ab plane and 3.19 along c, with a root mean square of 4.88. On their own k-mesh, these sums have 0.32 states per eV and atom at the Fermi level.", "The resistivity times λ is 11.8 × 10⁻¹⁶ Ω m² in the ab plane and 36.1 along c, with a harmonic mean of 15.2."]}, "run_times": {"this_property": ["r²SCAN single point with band energies (8 atoms, 392 k-points, bands at 80 k-points): 20 s on 4 vCPUs (Intel Xeon).", "r²SCAN single point with band energies, 2 runs (8 atoms, 392 k-points): 9 s (bands at 169 k-points) and 11 s (bands at 320 k-points) on 16 vCPUs (Intel Xeon).", "BoltzTraP2, band interpolation and Boltzmann transport, 2 runs (8 atoms, 5 bands): 10 s (80 irreducible k-points) and 11 s (169 irreducible k-points) on 4 vCPUs (AMD EPYC).", "Together these used 8.1 vCPU-minutes."]}}